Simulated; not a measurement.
{"formula": "CrSI", "space_group": "Pmmn", "property": "refractive index and optical absorption", "method": {"name": "r²SCAN+rVV10 by independent particles, moved to HSE06's gap, without excitons, local fields, phonons or spin–orbit coupling", "program": "dft", "known_error": "We have no test on magnets, and in our tests on 54 other crystals with direct gaps over 1.2 eV, it missed the refractive index measured below the gap by 3% on average."}, "notes": ["In a magnet one shift for all transitions is crude, and those within an ion's own shell, which colour many such crystals, are missing. Local fields would lower the index and the absorption most for light polarised perpendicular to its layers. In our tests on four layered semiconductors, that index less the one within the layers was 0.2 to 0.6 too high, so a large birefringence may be half the real one, and a small one many times too small or of the wrong sign. If p, d or f levels of I form a band edge, spin–orbit coupling mixes them, which can brighten a weak or forbidden transition, though not one that parity forbids, and can shrink the spread between polarisations.", "Spin–orbit coupling, which is left out, narrows the band gap by an estimated 0.11 eV, and may move the onsets by as much.", "The onsets share the error of HSE06's gap. In our tests on 44 magnetic insulators of 3d metals, HSE06 missed the measured gap, mostly an edge of absorption, by 0.7 eV on average, and was usually too wide.", "Coordinates of k are in the reciprocal axes of the conventional cell.", "The remaining notes are on the crystal's structure and ground state.", "Without a U, the gap in r²SCAN+rVV10 of a compound with moments on an open d shell can be several times too narrow.", "With spin–orbit coupling a gap in r²SCAN+rVV10 is usually too narrow, so it needn't be nearer the real one than the gap without.", "r²SCAN+rVV10 can choose the wrong magnetic order, or give one to a crystal that really has none."], "caution": "Some of these results are doubtful; see the notes after them.", "values": {"refractive_index_at_long_wavelengths": 2.76, "electronic_permittivity": 7.61, "refractive_index_at_589_nm": 3.2, "refractive_index_at_589_nm_by_polarisation": {"along a": 3.31, "along b": 3.42, "along c": 2.97}, "birefringence_at_long_wavelengths": 0.27, "birefringence_at_589_nm": 0.444, "abbe_number": null, "onset_of_direct_absorption_at_1_per_μm_eV": 1.56, "onset_above_band_gap_eV": 0.2, "onset_of_direct_absorption_at_10_per_μm_eV": 1.77, "direct_absorption_at_589_nm_per_μm": 10, "efficiency_of_an_ideal_solar_cell_0.5_μm_thick_by_direct_absorption_percent": 26.0}, "structure": {"origin_choice": 2, "cell": {"a": 3.689, "b": 4.715, "c": 8.833}, "sites": [["Cr", "2a", 0.25, 0.25, 0.1127], ["S", "2b", 0.25, 0.75, 0.0638], ["I", "2b", 0.25, 0.75, 0.6632]], "relaxed_in": "r²SCAN+rVV10", "starting_structure": "a calculated one, made by putting other elements into a structure from the Materials Project or the Crystallography Open Database and relaxing it with the learned potential PET-OMat"}, "ground_state": {"method": "r²SCAN+rVV10", "program": "dft", "energy_above_hull_meV_per_atom": 11, "magnetic_order": "ferromagnetic", "kind_of_order_is_decided_in_this_method": false}, "notes_on_the_results": {"notes": ["Every transition is moved up by 0.72 eV, which makes the least direct gap 1.53 eV, as in HSE06. The band gap in HSE06 is 1.36 eV, and without phonons nothing is absorbed between the two.", "The transition across r²SCAN+rVV10's least direct gap, at the zone-boundary point k = (0, 0, 0.5), is weak: its Kane energy 2|p|²/m is 0.32 eV, as a mean over polarisations (0.00 along a, 0.97 along b and 0.00 along c). The first transition at that point whose mean Kane energy is 1 eV or more lies 0.71 eV higher.", "Some polarisation reaches 1 per μm at 1.53 eV, and at 2.07 eV all of them do, a spread of 0.54 eV. By axis, it is first reached at 1.80 eV along a, 1.53 eV along b and 2.07 eV along c.", "Up to 9 eV, the mean ε₂, smoothed by 0.1 eV, has peaks of 3.3 at 2.2 eV, 8.9 at 4.4 eV and 5.2 at 8.4 eV.", "Light of 589 nm lies above the direct gap, so the index there is the real part of a complex one, which we haven't tested and which can change fast with the wavelength. The mean index rises by 0.2005 from 656 to 486 nm, for an Abbe number of 10.9, which doesn't count, since the crystal absorbs at or near those wavelengths.", "Sunlight (AM1.5G) offers 34.2 mA/cm² above the band gap of 1.36 eV, of which a film 500 nm thick on a mirror, with no reflection at its front, absorbs 26.6 by direct transitions. With only the radiative loss of a perfect absorber with that gap, a film's efficiency would be 26.0%.", "The remaining notes are on the crystal's structure and ground state.", "The magnetic order is undecided, since the lowest states are too close to rank with confidence.", "The gap depends on the order: in r²SCAN+rVV10 and on the same k-points, another state, with opposed spins and no net moment, has a gap that is 0.17 eV wider."]}, "run_times": {"this_property": ["HSE06 single point with band energies (6 atoms, 64 k-points, bands at 3 k-points, spin-polarised): 16 s on 16 vCPUs (AMD EPYC).", "r²SCAN+rVV10 single point with independent-particle optics (6 atoms, 280 k-points, 140-point k-mesh for the optics, 79 bands, k·p interpolation between the k-points, spin-polarised): 72 s on 4 vCPUs (Intel Xeon).", "r²SCAN+rVV10 single point with independent-particle optics (6 atoms, 280 k-points, 1 k-point for the optics, 20 empty bands, spin-polarised): 71 s on 4 vCPUs (Intel Xeon).", "Together these used 14 vCPU-minutes."]}}